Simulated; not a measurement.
{"formula": "SrAg3Ga", "space_group": "I4mm", "property": "electric field gradients and quadrupole couplings", "method": {"name": "r²SCAN", "program": "dft", "known_error": "In our tests on 74 crystals, 83 quadrupole couplings of various elements lay typically 10% from the measured ones, and within 25% four times in five, though small ones can be far off."}, "notes": ["The gradients are for atoms at rest. Vzz is the tensor's principal value of largest size. A coupling is the size of eQVzz/h, for the isotope's tabulated quadrupole moment Q (Stone, IAEA, INDC(NDS)-0833, 2021). A site's number counts its element's sites in the structure's order."], "caution": "Some of these results are doubtful; see the notes after them.", "structure": {"cell": {"a": 4.553, "c": 10.912}, "sites": [["Sr", "2a", 0, 0, 0], ["Ag", "2a", 0, 0, 0.3917], ["Ag", "4b", 0, 0.5, 0.243], ["Ga", "2a", 0, 0, 0.6263]], "relaxed_in": "r²SCAN", "starting_structure": "a calculated one from the Alexandria database"}, "values": {"sites": {"Sr": {"Vzz_1e21_V_per_m2": 0.32, "asymmetry": 0.0, "isotope": "87Sr", "quadrupole_coupling_size_MHz": 2.38, "highest_NQR_line_MHz": 0.397}, "Ag1": {"Vzz_1e21_V_per_m2": -5.98, "asymmetry": 0.0}, "Ag2": {"Vzz_1e21_V_per_m2": 3.35, "asymmetry": 0.16}, "Ga": {"Vzz_1e21_V_per_m2": -0.94, "asymmetry": 0.0, "Vzz_axis": "along c (towards a neighbouring Ag)", "isotope": "69Ga", "quadrupole_coupling_size_MHz": 3.88, "highest_NQR_line_MHz": 1.94}}}, "ground_state": {"method": "r²SCAN", "program": "dft", "energy_above_hull_meV_per_atom": 62, "magnetic_order": "none"}, "notes_on_the_results": {"notes": ["At Ga, a coarser mesh of k-points changes the gradient by 6%.", "By Löwdin's projections, Ga's p orbital along the axis of Vzz holds 0.92 electrons, and the two across it 0.89 each on average. These counts move charge from anions to cations, so they compare only between sites with like neighbours, and to about 0.03 electron. In our tests an imbalance of under 0.2 electron followed the gradient poorly.", "At Sr, Ag1 and Ag2, a coarser mesh of k-points may change the gradient by up to a quarter, or by 0.04 × 10²¹ V/m² where it is small."]}, "run_times": {"this_property": ["r²SCAN single point with electric field gradients (5 atoms, 3,888 k-points): 16 s on 16 vCPUs (AMD EPYC).", "r²SCAN single point with electric field gradients (5 atoms, 1,600 k-points): 27 s on 4 vCPUs (AMD EPYC).", "r²SCAN single point (5 atoms, 864 k-points): 28 s on 4 vCPUs (AMD EPYC).", "Together these used 7.9 vCPU-minutes."]}}